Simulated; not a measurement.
{"about": "The threshold displacement energy is the least kinetic energy that one atom of a crystal has to be given for a defect to be left behind. It decides which ions and electrons damage the crystal in plasma etching, ion implantation and electron microscopy, and it depends strongly on the direction of the kick.", "case": "Si, bonded to 4 C, in SiC (4H structure), kicked in one direction (random direction 1, along [−0.2 −0.8 1 0.35], 54° from pointing at a bonded neighbour)", "series": ["Displacing Si, bonded to 4 C, in SiC (4H structure), as the kick's direction (indexed in hexagonal axes) changes", "Displacing an atom A, bonded to 4 X, in crystals AX of the 4H structure, with the kick's direction fixed (random direction 1, along [−0.2 −0.8 1 0.35], 54° from pointing at a bonded neighbour), as the crystal changes"], "method": "Born–Oppenheimer molecular dynamics in r²SCAN, in VASP (plane waves to 400 eV, the PAW files Si_GW, C_GW_new, the Γ point alone, no spin, and Gaussian smearing of 0.1 eV), in a cell of 192 atoms at the lattice constants of r²SCAN. One atom of the relaxed crystal is given the kick, and our own velocity Verlet integrator moves the atoms on VASP's forces. Friction on the half of the atoms that lie farthest from the kick stands in for the rest of the crystal. A trajectory ends once every atom is back on a site of its own element, though not necessarily its first one, or once the damage has stopped changing. What is left is then relaxed, and counts as damage if an atom is still out of place and the cell lies over 0.5 eV above the perfect one. The kick is raised in strides of 20%, or more while no atom gets far, and the first stride that leaves damage is halved. Where an atom first went over 1.8 bonds and came back, at under two thirds of the threshold, the kicks 9.5% on either side are tried too. Of this element's two sites, the struck one is that with an atom of the other element 3.15 Å away along c.", "limits": "The nuclei are classical and start at rest, with no thermal or zero-point motion, which would blur the threshold. The electrons stay in their lowest state without spin, so excited states and doping play no part. The cell as a whole is neutral, though a vacancy and an interstitial in it can take opposite charges. Damage counts as lasting if it's still there at the end, however small the barrier to its healing, so much of it may not survive at room temperature. A stronger kick doesn't always leave more damage, and a narrow window of damage can be missed between the kicks that were tried, or below them.", "tests_of_the_method": "The cell's size, the friction and the rules for ending a trajectory were tested without DFT, on 180 thresholds in eight classical models of Si, diamond, SiC, GaN, CdTe, quartz and MgO, against longer runs in cells of about 4,000 atoms with no friction, and with the damage relaxed in both. Of the thresholds for any damage, 60% were the same and 86% within 20%, but 8% differed by over a factor of 1.5, and those for a vacancy and an interstitial did about as well. In the same models a search in steps of 9.5% found a lower window of damage in a tenth of the cases, a median 30% lower. The PAW files' errors at short range are from two free atoms' energy in r²SCAN, in VASP at 400 eV, less that with all electrons, in PySCF. Of 24 relaxed vacancy–interstitial pairs that were drawn at random (in Al2O3, AlN, GaAs, Ge, MgO, Si3N4, SiC, SiGe, SiO2), and run for 0.5 ps at about 250 K, 24 lasted. ", "lab_check": "In tetrahedral semiconductors this method passed its check against measurements. It sets r²SCAN's least threshold for a vacancy and an interstitial, over 10 to 16 directions, against one study's least threshold for each atom, as measured by irradiation with electrons: Si in Si, 10.4 against 12.9 eV (−19%, Loferski and Rappaport, Phys. Rev. 111, 432 (1958)); Ge in Ge, 9.52 against 14.5 eV (−34%, Loferski and Rappaport, Phys. Rev. 111, 432 (1958)); C in diamond, 31.1 against 35 eV (−11%, Phys. Rev. B 14, 3690 (1976)); C in SiC (3C), 18 against 21 eV (−14%, Limoge, C. R. Physique 9, 370 (2008)); As in GaAs, 10.4 against 10 eV (+4%, Barry et al., IEEE Trans. Nucl. Sci. 37, 1726 (1990)); P in InP, 10.4 against 8 eV (+30%, Massarani and Bourgoin, Phys. Rev. B 34, 2470 (1986)); Ga in GaN, 23.7 against 19 eV (+25%, IEEE Trans. Nucl. Sci. (2002)). The median error is 19%, against a pass mark of 25%. Of the 13 pairs whose measured values differ by a factor of 1.5 or more, 11 are in the right order, against a mark of 80%, and the error in their log ratios is 32% of those ratios' size, against a mark of 50%. Our rule for an empty site was changed after InP's first results had been seen. That is 7 of the 14 atoms that were planned, and the rest were left out for their cost and their little use in chips. Indium in InP wasn't among them, as its two measurements disagree (3 to 4 eV, and 6.7), but our 10.4 eV is at least 55% over both, and with 6.7 the pairs' order would just miss its mark. Our damage may be among any element and has to last only a picosecond or less, whereas a measurement is put down to one element, and sees only defects that last far longer.", "crystal_in_r²SCAN": {"name": "SiC (4H structure)", "axes_in_which_directions_are_indexed_Å": {"a": [3.077, 0.0, 0.0], "b": [-1.539, 2.665, 0.0], "c": [0.0, 0.0, 10.075]}, "volume_per_atom_Å³": 10.33, "masses_Da": {"Si": 28.08, "C": 12.01}, "shortest_distance_between_the_supercell's_images_Å": 13.7, "the_struck_atom's_bonds_Å": {"C": [1.88, 1.88, 1.88, 1.89]}, "the_struck_atom's_Bader_charge": 2.74, "mean_Bader_charges": {"Si": 2.74, "C": -2.74}}, "direction": {"name": "random direction 1, along [−0.2 −0.8 1 0.35], 54° from pointing at a bonded neighbour", "unit_vector": [-0.157, -0.796, 0.584], "atoms_near_its_line": [{"element": "C", "ahead_Å": 1.05, "aside_Å": 1.56}, {"element": "C", "ahead_Å": 1.1, "aside_Å": 1.53}, {"element": "C", "ahead_Å": 3.47, "aside_Å": 1.01}, {"element": "Si", "ahead_Å": 4.3, "aside_Å": 0.69}]}, "threshold_displacement_energy_in_r²SCAN": {"for_any_lasting_damage": {"eV": 64.5, "between_eV": [61.6, 67.5]}, "for_a_vacancy_and_an_interstitial": {"eV": 64.5, "between_eV": [61.6, 67.5]}, "about": "Each is the middle of the two kicks that it lies between. The second needs an empty site: one that is left over when as many sites as possible are each given an atom of their own, within 0.8 of their shortest bond, or 0.65 for an atom of another element that has a nearer site. The second is usually sought up to three times the first, or 153 eV. The first also counts switched bonds and swapped atoms, if they cost over 0.5 eV. Either counts damage among any of the crystal's elements, and not only the struck one."}, "kicks_tried_in_r²SCAN": [{"kick_eV": 11.9, "outcome": "no damage: the crystal healed", "farthest_move_of_the_struck_atom_Å": 1.54, "most_kinetic_energy_of_another_atom_eV": 2.5, "fs": 128, "steps": 52, "drift_in_energy_as_percent_of_the_kick": 0.7}, {"kick_eV": 14.3, "outcome": "no damage: the crystal healed", "farthest_move_of_the_struck_atom_Å": 1.96, "most_kinetic_energy_of_another_atom_eV": 2.2, "fs": 153, "steps": 61, "drift_in_energy_as_percent_of_the_kick": 0.2}, {"kick_eV": 17.2, "outcome": "no damage: the crystal healed", "farthest_move_of_the_struck_atom_Å": 2.24, "most_kinetic_energy_of_another_atom_eV": 2.6, "fs": 142, "steps": 61, "drift_in_energy_as_percent_of_the_kick": 0.1}, {"kick_eV": 20.6, "outcome": "no damage: the crystal healed", "farthest_move_of_the_struck_atom_Å": 2.43, "most_kinetic_energy_of_another_atom_eV": 2.5, "fs": 131, "steps": 66, "drift_in_energy_as_percent_of_the_kick": 0.3}, {"kick_eV": 24.8, "outcome": "no damage: the crystal healed", "farthest_move_of_the_struck_atom_Å": 2.61, "most_kinetic_energy_of_another_atom_eV": 2.4, "fs": 124, "steps": 69, "drift_in_energy_as_percent_of_the_kick": 0.5}, {"kick_eV": 29.7, "outcome": "no damage: the crystal healed", "farthest_move_of_the_struck_atom_Å": 2.78, "most_kinetic_energy_of_another_atom_eV": 3.1, "fs": 119, "steps": 71, "drift_in_energy_as_percent_of_the_kick": 0.4}, {"kick_eV": 35.7, "outcome": "no damage: the crystal healed", "farthest_move_of_the_struck_atom_Å": 2.93, "most_kinetic_energy_of_another_atom_eV": 5.5, "fs": 117, "steps": 71, "drift_in_energy_as_percent_of_the_kick": 0.1}, {"kick_eV": 42.8, "outcome": "no damage: the crystal healed", "farthest_move_of_the_struck_atom_Å": 3.08, "most_kinetic_energy_of_another_atom_eV": 9.5, "fs": 146, "steps": 95, "drift_in_energy_as_percent_of_the_kick": 0.0}, {"kick_eV": 51.4, "outcome": "no damage: the crystal healed", "farthest_move_of_the_struck_atom_Å": 3.22, "most_kinetic_energy_of_another_atom_eV": 15.7, "fs": 159, "steps": 108, "drift_in_energy_as_percent_of_the_kick": 0.1}, {"kick_eV": 61.6, "outcome": "no damage: the crystal healed", "farthest_move_of_the_struck_atom_Å": 3.35, "most_kinetic_energy_of_another_atom_eV": 24.1, "fs": 203, "steps": 144, "drift_in_energy_as_percent_of_the_kick": -0.1}, {"kick_eV": 67.5, "outcome": "damage (empty sites: 1 C; atoms between sites or sharing one: 1 Si; atoms on another element's site: 1 C)", "farthest_move_of_the_struck_atom_Å": 4.66, "most_kinetic_energy_of_another_atom_eV": 29.2, "stored_energy_eV": 17.93, "fs": 405, "steps": 227, "drift_in_energy_as_percent_of_the_kick": -0.8}, {"kick_eV": 74.0, "outcome": "damage (empty sites: 1 C; atoms between sites or sharing one: 2 C; atoms on another element's site: 1 C and 1 Si)", "farthest_move_of_the_struck_atom_Å": 4.69, "most_kinetic_energy_of_another_atom_eV": 34.9, "stored_energy_eV": 19.58, "fs": 375, "steps": 225, "drift_in_energy_as_percent_of_the_kick": -0.2}], "course_of_the_weakest_damaging_kick_in_r²SCAN": {"kick_eV": 67.5, "columns": ["fs", "the struck atom's distance from its site, Å", "its kinetic energy, eV", "the cell's potential energy, eV"], "rows": [[3.67, 0.78, 61.26, 6.1], [5.28, 1.1, 57.79, 9.14], [7.5, 1.54, 54.8, 11.35], [10.97, 2.2, 48.96, 16.15], [16.72, 3.08, 19.84, 32.18], [24.44, 3.41, 0.05, 27.11], [36.25, 3.4, 0.04, 42.43], [55.51, 3.43, 0.19, 51.6], [82.53, 4.07, 2.55, 46.36], [123.26, 4.4, 0.0, 39.17], [184.46, 3.57, 0.1, 37.2], [276.29, 4.15, 0.13, 32.9]], "highest_potential_energy": {"eV": 54.71, "as_percent_of_the_kick": 81, "fs": 63.4, "the_struck_atom's_distance_from_its_site_Å": 3.5}, "most_kinetic_energy_of_another_atom": {"element": "Si", "eV": 29.17, "fs": 24.4}, "closest_approaches_Å": {"C–C": 1.27, "C–Si": 1.29, "Si–Si": 1.41}, "error_of_the_PAW_files_for_two_free_atoms_that_close_as_percent_of_the_kick": {"C–C": 0.0, "C–Si": 0.0, "Si–Si": 0.2}}, "what_it_leaves_in_r²SCAN": {"kick_eV": 67.5, "the_struck_atom_ends": "on another site of its own element, 4.0 Å from its start", "empty_sites": [{"element": "C", "from_the_struck_atom's_site_Å": 3.61}], "atoms_out_of_place": 2, "those_atoms": [{"atom": "another Si (number 186)", "moved_Å": 3.75, "nearest_site": "C", "from_that_site_Å": 1.84, "from_the_nearest_empty_site_or_its_periodic_image_Å": 5.05, "neighbours_Å": [["C", 1.85], ["C", 1.85], ["C", 1.88], ["Si", 2.29], ["Si", 2.31], ["Si", 2.32], ["Si", 2.37], ["Si", 2.37]]}, {"atom": "another C (number 60)", "moved_Å": 3.63, "nearest_site": "Si", "from_that_site_Å": 0.02, "from_the_nearest_empty_site_or_its_periodic_image_Å": 3.63, "neighbours_Å": [["C", 1.66], ["C", 1.66], ["C", 1.68], ["C", 1.68]]}], "atoms_that_took_a_like_atom's_site": 1, "stored_energy_eV": 17.93, "stored_as_percent_of_the_kick": 27}, "energies_by_method": {"about": "Single points in VASP, without spin, on the r²SCAN structures from the kick of 67.5 eV, each less the perfect cell's energy in the same method. They show how far the methods agree on the energies behind the threshold, and aren't thresholds themselves.", "potential_energy_of_its_highest_frame": {"r²SCAN": {"eV": 54.72}, "PBEsol": {"eV": 50.43, "percent_over_r²SCAN": -7.8}, "RPBE": {"eV": 51.56, "percent_over_r²SCAN": -5.8}, "HSE06": {"eV": 55.89, "percent_over_r²SCAN": 2.1}, "with_other_settings": {"r²SCAN on four k-points": {"eV": 54.68, "percent_over_r²SCAN": -0.1}}, "the_methods_agree_on_its_sign": true}, "energy_stored_in_the_relaxed_damage": {"r²SCAN": {"eV": 17.93}, "PBEsol": {"eV": 15.9, "percent_over_r²SCAN": -11.3}, "RPBE": {"eV": 16.25, "percent_over_r²SCAN": -9.4}, "HSE06": {"eV": 17.83, "percent_over_r²SCAN": -0.6}, "with_other_settings": {"r²SCAN on four k-points": {"eV": 17.88, "percent_over_r²SCAN": -0.3}}, "the_methods_agree_on_its_sign": true}, "spin": "In r²SCAN, a start from parallel moments on the atoms around the damage finds no lower state with spin."}, "projectiles_from_r²SCAN's_threshold_for_any_damage": {"about": "The least energy with which each could hand a free atom of this element 64.5 eV, in one head-on collision. These aren't a real ion's thresholds: it loses energy on its way in and pushes on several atoms at once, but in a compound can hand on more by way of another element's atom.", "ions_eV": {"H": 482.0, "He": 148.0, "B": 80.4, "F": 67.0, "Ar": 66.5, "As": 81.3, "Xe": 111.0}, "electron_keV": 540.0}, "structures": {"about": "Lengths are in Å, positions are Cartesian, and atoms are counted from 0.", "primitive_cell": {"symbols": ["Si", "Si", "Si", "Si", "C", "C", "C", "C"], "cell": [[3.0771, 0.0, 0.0], [-1.5386, 2.6649, 0.0], [0.0, 0.0, 10.075]], "positions": [[1.5386, 2.6649, 10.0748], [0.0, 0.0, 5.0373], [0.0, 1.7766, 2.519], [1.5386, 0.8883, 7.5565], [0.0, 0.0, 1.8881], [0.0, 0.0, 6.9256], [0.0, 1.7766, 4.4136], [1.5386, 0.8883, 9.4511]]}, "struck_atom_of_the_primitive_cell": 0, "supercell_in_primitive_vectors": [[-3, 0, 1], [3, 0, 1], [5, 4, 0]], "struck_atom_of_the_supercell": {"number": 0, "starts_at": [-4.616, 2.665, 20.15]}, "supercell_after_the_kick_of_67.5_eV": {"symbols": ["Si", "Si", "Si", "Si", "C", "C", "C", "C", "Si", "Si", "Si", "Si", "C", "C", "C", "C", "Si", "Si", "Si", "Si", "C", "C", "C", "C", "Si", "Si", "Si", "Si", "C", "C", "C", "C", "Si", "Si", "Si", "Si", "C", "C", "C", "C", "Si", "Si", "Si", "Si", "C", "C", "C", "C", "Si", "Si", "Si", "Si", "C", "C", "C", "C", "Si", "Si", "Si", "Si", "C", "C", "C", "C", "Si", "Si", "Si", "Si", "C", "C", "C", "C", "Si", "Si", "Si", "Si", "C", "C", "C", "C", "Si", "Si", "Si", "Si", "C", "C", "C", "C", "Si", "Si", "Si", "Si", "C", "C", "C", "C", "Si", "Si", "Si", "Si", "C", "C", "C", "C", "Si", "Si", "Si", "Si", "C", "C", "C", "C", "Si", "Si", "Si", "Si", "C", "C", "C", "C", "Si", "Si", "Si", "Si", "C", "C", "C", "C", "Si", "Si", "Si", "Si", "C", "C", "C", "C", "Si", "Si", "Si", "Si", "C", "C", "C", "C", "Si", "Si", "Si", "Si", "C", "C", "C", "C", "Si", "Si", "Si", "Si", "C", "C", "C", "C", "Si", "Si", "Si", "Si", "C", "C", "C", "C", "Si", "Si", "Si", "Si", "C", "C", "C", "C", "Si", "Si", "Si", "Si", "C", "C", "C", "C", "Si", "Si", "Si", "Si", "C", "C", "C", "C"], "cell": [[-9.2314, 0.0, 10.075], [9.2314, 0.0, 10.075], [9.2314, 10.6595, 0.0]], "positions": [[-5.17, -0.54, 22.39], [-6.15, 0.0, 15.11], [-6.15, 1.78, 12.58], [-4.61, 0.93, 17.65], [-6.16, 0.0, 11.97], [-6.14, 0.01, 16.99], [-6.15, 1.79, 14.48], [-4.57, 1.12, 19.53], [-1.58, 2.65, 20.16], [-3.08, 0.0, 15.11], [-3.05, 1.77, 12.58], [-1.54, 0.89, 17.64], [-3.05, 0.0, 11.96], [-3.08, 0.02, 17.0], [-3.08, 1.79, 14.48], [-1.53, 0.89, 19.52], [-3.11, 5.3, 20.17], [-4.61, 2.64, 15.12], [-4.61, 4.44, 12.46], [-3.1, 3.51, 17.69], [-4.6, 2.65, 11.94], [-4.61, 2.68, 16.97], [-4.62, 4.48, 14.5], [-3.24, 3.46, 19.6], [1.63, 2.62, 10.11], [-0.02, -0.01, 5.03], [-0.01, 1.77, 2.51], [1.56, 0.87, 7.58], [-0.04, 0.0, 1.89], [0.01, 0.0, 6.93], [-0.01, 1.77, 4.41], [1.59, 0.85, 9.48], [1.52, 2.66, 20.15], [0.0, -0.01, 15.13], [0.06, 1.75, 12.6], [1.53, 0.9, 17.65], [0.09, -0.02, 11.98], [0.0, 0.0, 17.01], [0.02, 1.77, 14.5], [1.53, 0.89, 19.54], [0.0, 5.32, 20.15], [-1.52, 2.64, 15.12], [-1.52, 4.43, 12.56], [-0.01, 3.56, 17.64], [-1.5, 2.65, 11.97], [-1.55, 2.67, 17.01], [-1.51, 4.43, 14.48], [-0.04, 3.55, 19.53], [-1.54, 7.99, 20.16], [-2.94, 5.25, 15.24], [-3.14, 7.17, 12.43], [-1.52, 6.22, 17.66], [-3.03, 5.32, 11.9], [-3.07, 5.32, 17.07], [-3.11, 7.12, 14.52], [-1.55, 6.19, 19.54], [4.63, 2.65, 20.12], [3.06, 0.04, 15.12], [3.23, 1.74, 12.59], [4.62, 0.89, 17.63], [4.63, 2.68, 10.07], [3.06, 0.02, 17.02], [3.08, 1.83, 14.52], [4.63, 0.88, 19.53], [3.07, 5.32, 20.09], [1.55, 2.68, 15.12], [1.57, 4.42, 12.59], [3.08, 3.55, 17.62], [1.6, 2.62, 11.98], [1.53, 2.67, 17.01], [1.54, 4.45, 14.48], [3.07, 3.54, 19.51], [1.55, 8.0, 20.12], [0.02, 5.34, 15.11], [-0.02, 7.11, 12.58], [1.54, 6.22, 17.61], [0.02, 5.32, 11.97], [0.0, 5.33, 16.99], [-0.03, 7.11, 14.48], [1.53, 6.22, 19.5], [0.05, 10.65, 20.17], [-1.53, 8.03, 15.13], [-1.64, 9.8, 12.57], [0.0, 8.89, 17.63], [-1.56, 8.01, 11.94], [-1.55, 8.0, 17.01], [-1.58, 9.78, 14.48], [0.0, 8.87, 19.52], [7.73, 2.65, 20.15], [6.11, 0.03, 15.07], [6.13, 1.79, 12.52], [7.7, 0.89, 17.63], [6.06, 0.04, 11.94], [6.15, 0.01, 16.99], [6.13, 1.81, 14.45], [7.73, 0.88, 19.53], [6.18, 5.32, 20.1], [4.61, 2.68, 15.11], [4.63, 4.44, 12.53], [6.17, 3.55, 17.62], [4.66, 2.73, 11.75], [4.63, 2.67, 17.0], [4.62, 4.44, 14.45], [6.18, 3.54, 19.51], [4.6, 8.02, 20.1], [3.09, 5.33, 15.09], [3.07, 7.11, 12.59], [4.62, 6.22, 17.61], [3.08, 5.34, 11.97], [3.08, 5.33, 16.98], [3.07, 7.11, 14.48], [4.62, 6.21, 19.5], [3.21, 10.65, 20.19], [1.53, 8.0, 15.1], [1.51, 9.78, 12.59], [3.08, 8.88, 17.59], [1.52, 8.0, 11.97], [1.53, 7.99, 16.97], [1.53, 9.78, 14.48], [3.08, 8.88, 19.44], [9.24, 5.32, 20.15], [7.68, 2.66, 15.1], [7.68, 4.44, 12.58], [9.24, 3.54, 17.64], [7.7, 2.67, 11.96], [7.7, 2.66, 16.99], [7.69, 4.44, 14.48], [9.3, 3.54, 19.54], [7.68, 8.02, 20.12], [6.15, 5.33, 15.09], [6.16, 7.12, 12.59], [7.69, 6.22, 17.62], [6.16, 5.36, 11.96], [6.16, 5.33, 16.98], [6.16, 7.11, 14.48], [7.71, 6.23, 19.51], [6.13, 10.73, 20.16], [4.62, 8.0, 15.1], [4.62, 9.78, 12.59], [6.15, 8.9, 17.62], [4.61, 8.0, 11.96], [4.62, 7.99, 16.97], [4.61, 9.78, 14.48], [6.14, 8.92, 19.5], [12.35, 5.29, 20.17], [10.76, 2.63, 15.13], [10.75, 4.42, 12.57], [12.34, 3.5, 17.69], [10.76, 2.65, 11.96], [10.79, 2.65, 17.02], [10.73, 4.41, 14.49], [12.5, 3.45, 19.6], [10.77, 7.98, 20.16], [9.2, 5.33, 15.12], [9.22, 7.09, 12.58], [10.75, 6.21, 17.67], [9.22, 5.31, 11.96], [9.24, 5.32, 17.0], [9.24, 7.1, 14.49], [10.79, 6.19, 19.55], [9.22, 10.66, 20.16], [7.69, 8.0, 15.11], [7.74, 9.77, 12.6], [9.22, 8.89, 17.64], [7.69, 8.0, 11.97], [7.69, 8.0, 16.99], [7.69, 9.78, 14.49], [9.24, 8.88, 19.53], [13.85, 8.0, 20.16], [12.16, 5.24, 15.25], [12.29, 7.11, 12.43], [13.84, 6.23, 17.66], [12.25, 5.29, 11.9], [12.3, 5.31, 17.07], [12.31, 7.09, 14.52], [13.85, 6.22, 19.54], [12.31, 10.67, 20.16], [10.73, 8.01, 15.16], [10.91, 9.69, 12.64], [12.29, 8.91, 17.67], [10.72, 7.94, 11.94], [10.77, 7.98, 17.03], [10.75, 9.75, 14.55], [12.3, 8.88, 19.55], [15.41, 10.66, 20.15], [13.82, 8.23, 15.22], [13.84, 6.26, 13.91], [15.39, 8.91, 17.65], [13.76, 8.11, 11.87], [13.84, 8.01, 17.05], [13.79, 9.85, 14.48], [15.39, 8.88, 19.54]]}}, "run_times": ["r²SCAN relaxation of the crystal's own cell in VASP (8 atoms): 116 s on 16 vCPUs (AMD EPYC).", "r²SCAN relaxation in VASP (192 atoms): 622 s on 32 vCPUs (AMD EPYC).", "a leg of a r²SCAN trajectory in VASP, 26 runs (192 atoms): 380 to 3,815 s each on 32 vCPUs (AMD EPYC, Intel Xeon).", "r²SCAN relaxation after a trajectory, in VASP, 2 runs (192 atoms): 814 to 1,111 s each on 32 vCPUs (Intel Xeon).", "single points in VASP (r²SCAN, PBEsol, RPBE), 3 runs (192 atoms): 309 to 808 s each on 32 vCPUs (AMD EPYC, Intel Xeon).", "single point in VASP (r²SCAN), 4 runs (192 atoms): 223 to 548 s each on 32 vCPUs (AMD EPYC).", "single points in VASP (r²SCAN, HSE06), 3 runs (192 atoms): 1,263 to 1,464 s each on 32 vCPUs (AMD EPYC, Intel Xeon).", "r²SCAN single point in VASP, with Bader's charges by critic2 (192 atoms): 201 s on 32 vCPUs (AMD EPYC)."]}